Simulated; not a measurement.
{"formula": "ScNiZn", "space_group": "Cmcm", "property": "phonon-limited electrical resistivity", "method": {"name": "Harmonic phonons and their coupling to the electrons by linear response in r²SCAN, without spin–orbit coupling, and then the Boltzmann equation, whose result our own script scales to the converged plasma energy", "program": "dft", "known_error": "In our tests it gave 0.35 to 1.6 times the measured resistivities of 37 compounds, and typically 0.85 times."}, "notes": ["The mesh of phonons stands for a supercell 12 Å wide. The electrons' smearing of 0.4 eV, with which the phonons were calculated, can hide a weak charge-density wave. For the sums over the Fermi surface, the phonons and their coupling were interpolated onto a much denser mesh.", "The resistivity that is given without an axis is the inverse of the conductivity's mean over directions, the mean free path is a mean too, and the plasma energy a root mean square.", "In our tests on 20 superconductors, λ in r²SCAN was typically 1.5 times the value inferred from experiment."], "caution": "Some of these results are doubtful; see the notes after them.", "values": {"resistivity_300K_microohm_cm": 17, "resistivity_by_axis_300K_microohm_cm": {"a": 12, "b": 23, "c": 22}, "resistivity_rise_300K_percent_per_K": 0.37, "resistivity_77K_microohm_cm": 2.4, "resistivity_of_8nm_wire_along_best_of_three_axes_300K_microohm_cm": 21, "current_weighted_mean_free_path_300K_nm": 7.4, "drude_lifetime_300K_fs": 13, "electronic_thermal_conductivity_by_wiedemann_franz_300K_W_per_m_K": 43, "plasma_energy_eV": 4.8, "plasma_energy_by_axis_eV": {"a": 5.7, "b": 4.2, "c": 4.2}, "root_mean_square_fermi_speed_1e6_m_per_s": 0.47, "states_of_both_spins_at_fermi_level_per_eV_per_atom": 0.59, "electron_phonon_coupling_lambda": 0.36, "transport_electron_phonon_coupling": 0.35, "phonon_energy_below_which_half_of_the_transport_coupling_lies_meV": 19, "phonon_energy_below_which_half_of_the_resistivity_at_77K_lies_meV": 16}, "structure": {"cell": {"a": 4.041, "b": 8.914, "c": 5.082}, "sites": [["Sc", "4c", 0, 0.2943, 0.25], ["Ni", "4c", 0, 0.5894, 0.25], ["Zn", "4a", 0, 0, 0]], "relaxed_in": "r²SCAN", "starting_structure": "a calculated one, made by putting other elements into a structure from the Materials Project or the Crystallography Open Database and relaxing it with the learned potential PET-OMat"}, "ground_state": {"method": "r²SCAN", "program": "dft", "energy_above_hull_meV_per_atom": 0, "magnetic_order": "none"}, "notes_on_the_results": {"notes": ["In μΩ cm, the resistivity is 1207 times the transport coupling, λ_tr, over the square of the plasma energy in eV, times 0.95 for how fully 300 K excites the phonons, and times 0.97 for the rest: the current favours the states that scatter least, and the bands change within kT of the Fermi level. The rise with temperature and the value at 77 K are by Ziman's formula, which at 77 K lay 10 to 80% above the full Boltzmann equation in our tests.", "The wire is a square one along a, the best of three directions at right angles, whose walls scatter every electron diffusely. Wires in other directions may differ: in our two tests on cubic metals, they gave up to 7% more in NiAl, and about twice as much in ReO₃.", "The mean free path isn't scaled to the converged plasma energy, and its convergence with the mesh for the Fermi surface wasn't checked. With an eighth of the points on the mesh for the Fermi surface, the resistivity comes out within 1%, and the wire's differs by under 1%. The full mesh's density of states is within 3% of the converged one. The phonons' own mesh wasn't refined. The phonons were calculated directly at none of the wavevectors that would double the primitive cell, so an instability there could be missed."]}, "run_times": {"this_property": ["r²SCAN single point, 2 runs (6 atoms): 6 s (120 k-points) and 28 s (960 k-points) on 4 vCPUs (Intel Xeon).", "r²SCAN relaxation (6 atoms, 480 k-points, 2 steps): 19 s on 4 vCPUs (Intel Xeon).", "r²SCAN DFPT electron–phonon coupling with its ground state, Boltzmann resistivity and Eliashberg equations (6 atoms, 9×9×9 k-mesh, 3×3×3 q-mesh, 20×20×20 fine k- and q-mesh): 38 min on 60 vCPUs (Intel Xeon).", "Together these used 38 vCPU-hours."]}}